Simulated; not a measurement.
{"formula": "BaNd2CuO5", "space_group": "P4/mbm", "property": "magnetic ground state among collinear orders", "method": {"name": "r²SCAN", "program": "our DFT code", "known_error": "On insulators without a U in our tests, it told rightly whether a magnet has a net moment or is an antiferromagnet in 124 of 135, missed measured ordered moments by 0.4 μB on average, and gave an order to 9 of 22 that really have none. Its competing phases and elements may have used one too. Put on one zero, their energies agreed within 0.13 meV per atom in nine of ten, but about one magnetic run in fifty ended in another state."}, "notes": ["The moments are spins alone, and a site's is that within a sphere whose radius is about 0.4 of its atom's shortest bond.", "A label such as O2 counts that element's sites, in the structure's order.", "Nd is calculated as trivalent, with its 4f electrons held in the core, so their moment and levels are left out. Its PAW file is pslibrary's, regenerated with an added f projector that was set by agreement with VASP."], "caution": "Some of these results are doubtful; see the notes after them.", "values": {"magnetic_order_without_4f_moments": "ferromagnetic", "kind_of_order_is_decided_in_this_method": false, "net_moment_without_4f_moments_μB_per_formula_unit": 1.0, "magnetisation_without_4f_moments_T": 0.089, "site_moments_without_4f_moments_μB": {"Cu": 0.61, "O2": 0.1}, "list_of_orders": [{"order": "spins opposed in all of the Cu–Cu pairs at 4.75 Å, all at 5.82 Å and none at 6.72 Å", "energy_meV_per_magnetic_atom": -0.2}, {"order": "parallel spins", "energy_meV_per_magnetic_atom": 0}, {"order": "spins opposed in half of the Cu–Cu pairs at 4.75 Å, all at 5.82 Å and all at 6.72 Å", "energy_meV_per_magnetic_atom": 0.4}, {"order": "spins opposed in half of the Cu–Cu pairs at 4.75 Å, none at 5.82 Å and half at 6.72 Å", "energy_meV_per_magnetic_atom": 0.5}]}, "structure": {"cell": {"a": 6.72, "c": 5.824}, "sites": [["Ba", "2a", 0, 0, 0], ["Nd", "4h", 0.1723, 0.6723, 0.5], ["Cu", "2d", 0, 0.5, 0], ["O", "2b", 0, 0, 0.5], ["O", "8k", 0.3612, 0.8612, 0.2413]], "relaxed_in": "r²SCAN", "starting_structure": "a measured one from the Crystallography Open Database"}, "ground_state": {"method": "r²SCAN", "program": "our DFT code", "energy_above_hull_meV_per_atom": 0}, "notes_on_the_results": {"notes": ["By their coarse meshes of k-points, the list's energies can be several meV off.", "The magnetic order is undecided, since the lowest states are too close to rank with confidence. One of them has opposed spins and no net moment, and the values are for another.", "No state is clearly lower than this one, of those found from nine collinear starts. The list's distances and energies, per Cu, are from rougher runs with fewer k-points, on the structure relaxed from parallel spins. With the full k-points, and relaxed only where that promised a gain, the best other state lies 0.2 meV per Cu lower. That is so slight that parallel spins are shown by convention. The gap depends on the order: in r²SCAN and on the same k-points, another state, with opposed spins and no net moment, has a gap that is 0.13 eV wider. The list leaves out further states, from +0.6 up.", "Without a U, the gap in r²SCAN of a compound with moments on an open d shell can be several times too narrow."]}}